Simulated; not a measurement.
{"formula": "Ba5InGa2", "space_group": "I4/mcm", "property": "relaxed structure and formation energy", "method": {"name": "r²SCAN", "program": "dft", "known_error": "On alloys and other crystals with few anions or none in our tests, it missed measured formation enthalpies by 0.05 eV per atom and volumes by 1.5% on average. Its competing phases and elements may have used any of our builds. Put on one zero, their energies agreed within 0.13 meV per atom in nine of ten, but about one magnetic run in fifty ended in another state."}, "notes": ["A learned potential took the relaxation's first steps, and DFT finished it. No distortion of lower symmetry was looked for, except any that an order of spins or orbitals brings, so the crystal may be unstable against one.", "The hull is built from a list of measured and predicted phases of these elements, in the same method. Most of those were relaxed by a learned potential and then loosely by DFT, which in a few left the potential's cell as it was.", "The states at the Fermi level are averaged over about 0.1 eV.", "A label such as Ba1 counts that element's sites, in the structure's order.", "The formation energy is relative to bcc Ba, tetragonal In and α-Ga.", "Our list of phases has no other structure of this formula, so none was compared."], "caution": "Some of these results are doubtful; see the notes after them.", "structure": {"cell": {"a": 8.832, "c": 17.444}, "sites": [["Ba", "4c", 0, 0, 0], ["Ba", "16l", 0.1823, 0.6823, 0.1405], ["In", "4a", 0, 0, 0.25], ["Ga", "8h", 0.4008, 0.9008, 0]], "relaxed_in": "r²SCAN", "before_relaxation": {"source": "a calculated one from the Alexandria database", "space_group": "I4/mcm", "cell": {"a": 8.818, "c": 17.589}, "sites": [["Ba", "4c", 0, 0, 0], ["Ba", "16l", 0.1813, 0.6813, 0.1424], ["In", "4a", 0, 0, 0.25], ["Ga", "8h", 0.3985, 0.8985, 0]]}}, "values": {"formation_energy_eV_per_atom": -0.409, "energy_above_hull_meV_per_atom": 16, "cohesive_energy_eV_per_atom": 2.69, "band_gap_eV": 0.0, "states_at_fermi_level_per_eV_per_atom": 1.0, "unenhanced_sommerfeld_coefficient_mJ_per_K2_per_mol_of_atoms": 2.37, "density_g_per_cm3": 4.59, "volume_Å3_per_atom": 42.52, "magnetic_order": "ferromagnetic", "kind_of_order_is_decided_in_this_method": true, "net_moment_μB_per_formula_unit": 0.68, "dimensions_of_bonding": 3, "is_polar": false, "nearest_neighbours_Å": {"Ga–Ga": 2.48, "Ba–Ga": 3.57, "Ba–In": 3.76}, "neighbours": {"Ba1": "4 Ga at 3.65 Å, 8 Ba at 4.06 Å and 2 In at 4.36 Å", "Ba2": "3 Ga (2 at 3.57 and 1 at 3.67 Å), 2 In at 3.76 Å and 8 Ba at 4.06 to 4.57 Å", "In": "10 Ba (8 at 3.76 and 2 at 4.36 Å)", "Ga": "1 Ga at 2.48 Å and 8 Ba (4 at 3.57, 2 at 3.65 and 2 at 3.67 Å)"}, "lowest_mixture_of_other_formulas": [{"formula": "Ba8Ga7", "space_group": "P2_13", "share_of_atoms": 0.536, "formation_energy_eV_per_atom": -0.468, "structure_is_from": "the Materials Project"}, {"formula": "Ba28In11", "space_group": "Imm2", "share_of_atoms": 0.443, "formation_energy_eV_per_atom": -0.395, "structure_is_by_analogy": true}, {"formula": "Ba", "share_of_atoms": 0.021}], "energy_above_that_mixture_meV_per_atom": 16}, "notes_on_the_results": {"notes": ["The relaxed crystal is itself among the listed phases, one from Alexandria.", "DFT often gives a metal weak moments that the real one lacks, so this one's may not be real."]}, "run_times": {"relaxation_and_ground_state": ["The learned potential PET-MAD, first guess at the structure, which DFT may not use (16 atoms): 11 s on 4 vCPUs (AMD EPYC).", "r²SCAN single point, 2 runs (16 atoms): 20 s (75 k-points, light settings) and 33 s (16 k-points, spin-polarised) on 4 vCPUs (AMD EPYC).", "r²SCAN single point, 10 runs (spin-polarised, light settings): from 12 s (16 atoms, 75 k-points) to 1.9 min (64 atoms, 16 k-points) on 16 vCPUs (AMD EPYC), summing to 6.9 min.", "r²SCAN relaxation, 4 runs (spin-polarised): from 28 s (16 atoms, 147 k-points, 2 steps) to 74 s (32 atoms, 64 k-points, 4 steps) on 16 vCPUs (AMD EPYC), summing to 3.6 min.", "r²SCAN single point with band energies (16 atoms, 147 k-points, bands at 61 k-points, spin-polarised): 56 s on 16 vCPUs (AMD EPYC).", "Together these used 3.1 vCPU-hours."]}}